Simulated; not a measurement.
{"fragment": "CCN", "formula": "C2N", "face": "Pt(111)", "about": "Part of a network of reactions for the thermal atomic layer deposition of Pt on itself. The slab was cut from the crystal at rev-vdW-DF2's lattice (a = 3.954 Å), and is 6.8 Å thick, with its lowest 50% of atoms held. In rev-vdW-DF2's tests of this slab with Cl, CO and an adatom, a finer k-mesh than the energies' moved an energy of adsorption by up to 0.02 eV (1.5%), a wider cell (where the site was the same) by 0.03 eV (1.7%), and more held layers by 0.04 eV (2.7%), where the percentages are of those energies' mean size.", "method": "Plane-wave PAW DFT. rev-vdW-DF2 made the structures and vibrations, from starts that learned potentials proposed, and r²SCAN+rVV10, optB88-vdW and RPBE are single points on those structures. optB88-vdW is close kin to rev-vdW-DF2, so their agreement shows little, and RPBE has no dispersion, so it binds large fragments too weakly. A star marks what is adsorbed. Each fragment is alone in its cell on a clean face, where a film that grows is crowded and rough. Energies are electronic, with no zero-point energy unless they say so. The slab is Pt76, with its lowest 38 atoms held, in a cell of 1.29 nm² by 25 Å, with a dipole correction. Its k-mesh is 2×2 shifted for structures and 3×3 shifted for energies, which are extrapolated from a Gaussian smearing of 0.2 eV. Each energy had a search for lower electronic states. rev-vdW-DF2's also tested for a magnet, and the other methods have spin only where it found one. Free molecules and solids were relaxed in rev-vdW-DF2 too, in cells and meshes of their own, and each method has one cutoff for them and the slab. Atoms count as bonded within 1.22 times the sum of their covalent radii plus 0.1 Å, and hollows of different stacking aren't told apart. Wavenumbers are with the slab held still, so by the reduced mass the stretch of a bond to one of its atoms is too low, by up to about half where that atom is much the lighter.", "search": "The learned potential PET-MAD relaxed 112 starts, which were made by docking it at random sites. It then tried 64 changes to the lowest. Another learned potential relaxed 144 more starts. DFT relaxed 2 of the proposed structures.", "known_errors": ["Against 9 binding energies of H, O and small molecules on Ru, Rh and Ir, derived from measurements, the mean absolute error was 0.33 eV (29% of the mean size) in rev-vdW-DF2, 0.49 (43%) in r²SCAN+rVV10, 0.33 (29%) in optB88-vdW and 0.29 (25%) in RPBE. In rev-vdW-DF2, all of them were too strong. RPBE's error is mostly that of NH₃ and two alkanes, which it binds too weakly or not at all. In rev-vdW-DF2, 7 differences between them of over 0.2 eV (0.61 on average) were 25% off, and 100% had the right sign. So rev-vdW-DF2 missed our pass mark (0.2 eV and 25%, with differences under 50% off and 85% right in sign). Trends between faces are barely tested. No measured case had a halogen, a precursor or a large ligand, or was on Mo or a compound.", "No measured case had B, Si, P, a bare cluster or a C–C scission, and the error in an energy of formation grows with each atom.", "A random 75 early fragments were searched again, about three times as hard and from another seed. In rev-vdW-DF2 that found a state over 0.1 eV lower (3% of a mean formation energy) in 6 of them, by at most 0.8 eV. The larger ones among them had had about 50 to 65 starts on PET-MAD, where later ones have 112."], "first_starts_that_became_something_else_on_PET-MAD": {"cyclo[CCN]*": 1}, "formation_energy_eV": {"reaction": "2 CH4(g) + NH3(g) → CCN* + 5.5 H2(g)", "rev-vdW-DF2": 3.83, "r²SCAN+rVV10": 4.17, "optB88-vdW": 3.75, "RPBE": 4.42, "range": "0.67 eV, 17% of their mean size (0.42 eV without RPBE)", "signs": "agree"}, "in_rev-vdW-DF2": {"bonded": "C to 3 Pt", "bonds_to_the_slab_Å": {"C1–Pt(s)": [2.01, 2.01, 2.01]}, "own_bonds_Å": {"C1–C2": 1.4, "C2–N3": 1.17}, "bader_charge_e": -0.29, "bader_charges_e": {"C1": -0.14, "C2": 0.87, "N3": -1.02}, "work_function_eV": {"clean": 5.95, "with_it": 6.48}, "d_band_centre_of_the_bonded_atoms_when_clean_eV": -2.18, "largest_move_of_a_slab_atom_Å": 0.14, "wavenumbers_cm-1": "70 72 319 363 364 560 561 1095 2158", "poses_and_their_eV_above_it_on_the_structures_mesh": [["C to 3 Pt", 0.0], ["C to 3 Pt", 0.14]], "structure_Å": "C1 0.00 0.00 1.23; C2 0.00 0.00 2.63; N3 0.00 -0.01 3.80; Pt(s) 1.67 0.19 0.12; Pt(s) -0.66 -1.54 0.13; Pt(s) -1.00 1.35 0.12"}, "run_times": ["a search for a fragment's poses with the learned potential PET-MAD (79 atoms): 309 s on 16 vCPUs (AMD EPYC).", "relaxations with a learned potential, and not DFT (79 atoms): 30 s on one shared H100.", "rev-vdW-DF2 relaxation of a slab, 3 runs (76 to 79 atoms): 85 to 128 s each on 16 vCPUs (AMD EPYC, Intel Xeon).", "rev-vdW-DF2 single point on a slab, with a search for lower electronic states, 3 runs (76 to 79 atoms): 26 to 920 s each on 16 vCPUs (AMD EPYC, Intel Xeon).", "r²SCAN+rVV10 single point on a slab, with a search for lower electronic states, 2 runs (76 to 79 atoms): 201 to 348 s each on 16 vCPUs (AMD EPYC).", "optB88-vdW single point on a slab, with a search for lower electronic states, 2 runs (76 to 79 atoms): 87 to 106 s each on 16 vCPUs (AMD EPYC).", "RPBE single point on a slab, with a search for lower electronic states, 2 runs (76 to 79 atoms): 88 to 176 s each on 16 vCPUs (Intel Xeon).", "rev-vdW-DF2 force constants of an adsorbate by finite differences in the DFT code (79 atoms): 684 s on 16 vCPUs (AMD EPYC)."]}